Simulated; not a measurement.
{"formula": "Ca3Ni3Ga8", "space_group": "Immm", "property": "relaxed structure and formation energy", "method": {"name": "r²SCAN", "program": "dft", "known_error": "On alloys and other crystals with few anions or none in our tests, it missed measured formation enthalpies by 0.05 eV per atom and volumes by 1.5% on average. Its competing phases and elements may have used any of our builds. Put on one zero, their energies agreed within 0.13 meV per atom in nine of ten, but about one magnetic run in fifty ended in another state."}, "notes": ["A learned potential took the relaxation's first steps, and DFT finished it. No distortion of lower symmetry was looked for, except any that an order of spins or orbitals brings, so the crystal may be unstable against one.", "The hull is built from a list of measured and predicted phases of these elements, in the same method. Most of those were relaxed by a learned potential and then loosely by DFT, which in a few left the potential's cell as it was.", "In our tests the cohesive energies of 22 transition metals missed by 0.4 eV per atom on average, and a compound carries its elements' errors in proportion.", "The states at the Fermi level are averaged over about 0.1 eV.", "A label such as Ca1 counts that element's sites, in the structure's order.", "The formation energy is relative to fcc Ca, ferromagnetic fcc Ni and α-Ga.", "Our list of phases has no other structure of this formula, so none was compared."], "structure": {"cell": {"a": 4.154, "b": 9.671, "c": 12.177}, "sites": [["Ca", "2a", 0, 0, 0], ["Ca", "4i", 0, 0, 0.3216], ["Ni", "2d", 0.5, 0, 0.5], ["Ni", "4h", 0, 0.2249, 0.5], ["Ga", "8l", 0, 0.2904, 0.1142], ["Ga", "8l", 0, 0.3576, 0.3312]], "relaxed_in": "r²SCAN", "before_relaxation": {"source": "a calculated one from the Alexandria database", "space_group": "Immm", "cell": {"a": 4.198, "b": 9.791, "c": 12.298}, "sites": [["Ca", "2a", 0, 0, 0], ["Ca", "4i", 0, 0, 0.3221], ["Ni", "2d", 0.5, 0, 0.5], ["Ni", "4h", 0, 0.2252, 0.5], ["Ga", "8l", 0, 0.2909, 0.1147], ["Ga", "8l", 0, 0.3592, 0.3309]]}}, "values": {"formation_energy_eV_per_atom": -0.473, "energy_above_hull_meV_per_atom": 66, "cohesive_energy_eV_per_atom": 3.54, "band_gap_eV": 0.0, "states_at_fermi_level_per_eV_per_atom": 0.35, "unenhanced_sommerfeld_coefficient_mJ_per_K2_per_mol_of_atoms": 0.83, "density_g_per_cm3": 5.8, "volume_Å3_per_atom": 17.47, "magnetic_order": "none", "dimensions_of_bonding": 3, "is_polar": false, "nearest_neighbours_Å": {"Ni–Ga": 2.42, "Ca–Ga": 3.01}, "neighbours": {"Ca1": "12 Ga (4 at 3.13 and 8 at 3.23 Å) and 4 Ni at 3.38 Å", "Ca2": "10 Ga (4 at 3.01, 4 at 3.11 and 2 at 3.46 Å) and 4 Ni (2 at 3.01 and 2 at 3.07 Å)", "Ni1": "4 Ga at 2.46 Å, 4 Ca at 3.01 Å and 4 Ni at 3.01 Å [distorted cuboctahedron]", "Ni2": "6 Ga (2 at 2.42 and 4 at 2.50 Å), 2 Ni at 3.01 Å and 4 Ca (2 at 3.07 and 2 at 3.38 Å)", "Ga1": "3 Ni (1 at 2.46 and 2 at 2.50 Å), 4 Ga (2 at 2.61, 1 at 2.72 and 1 at 2.78 Å) and 3 Ca (2 at 3.01 and 1 at 3.13 Å)", "Ga2": "1 Ni at 2.42 Å, 4 Ga (2 at 2.61, 1 at 2.72 and 1 at 2.75 Å) and 5 Ca (2 at 3.11, 2 at 3.23 and 1 at 3.46 Å)"}, "shortest_distances_of_other_pairs_Å": {"Ca–Ca": 3.92}, "lowest_mixture_of_other_formulas": [{"formula": "CaNi2Ga3", "space_group": "Cmcm", "share_of_atoms": 0.536, "formation_energy_eV_per_atom": -0.514, "structure_is_from": "the Materials Project"}, {"formula": "CaGa2", "space_group": "P6_3/mmc", "share_of_atoms": 0.375, "formation_energy_eV_per_atom": -0.601, "structure_is_from": "the Materials Project"}, {"formula": "Ni2Ga3", "space_group": "P-3m1", "share_of_atoms": 0.089, "formation_energy_eV_per_atom": -0.426, "structure_is_from": "the Materials Project"}], "energy_above_that_mixture_meV_per_atom": 66}, "notes_on_the_results": {"notes": ["The relaxed crystal is itself among the listed phases, one from Alexandria.", "No lower state came from starting with parallel or opposed spins."]}, "run_times": {"relaxation_and_ground_state": ["The learned potential PET-OMat, first guess at the structure, which DFT may not use (14 atoms): 8 s on 4 vCPUs (AMD EPYC).", "r²SCAN single point, 8 runs (14 atoms): from 8 s (144 k-points, light settings) to 54 s (135 k-points, spin-polarised, light settings) on 4 vCPUs, summing to 3.8 min.", "r²SCAN single point, 5 runs: from 17 s (14 atoms, 375 k-points) to 60 s (28 atoms, 72 k-points, spin-polarised, light settings) on 16 vCPUs (Intel Xeon), summing to 2.7 min.", "r²SCAN relaxation (14 atoms, 160 k-points, 6 steps): 17 s on 16 vCPUs (Intel Xeon).", "r²SCAN single point with band energies (14 atoms, 192 k-points, bands at 166 k-points): 46 s on 16 vCPUs (Intel Xeon).", "Together these used 76 vCPU-minutes."]}}